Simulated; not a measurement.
{"material": "amorphous Al₀.₆Ta₀.₄O₁.₉ on monolayer WSe₂", "family": "amorphous insulators on monolayer channels", "design": {"channel": "WSe2", "host": "Al", "guest": "Ta", "share": 0.4, "nitrogen": 0}, "what": "one periodic stack of amorphous Al₀.₆Ta₀.₄O₁.₉ and monolayer WSe₂, with two interfaces", "formula": "Al26Ta18W12H8O88Se24", "method": "A stack is periodic, with one perfect trigonal prismatic sheet of 12 formula units between the two faces of a film of the insulator. The film was melted and quenched alone by the learned potential PET-MAD, with every mass set to 25 u, and four hydrogens on each face, which extra anions balance (two H₂O in an oxide). Restraints kept it within 21 Å, the anions apart, and each hydrogen on an anion near its face. That potential, with D3's dispersion, laid the sheet on the film and set the stack's height. Then r²SCAN+rVV10 relaxed its atoms for up to about eight steps at Γ, and r²SCAN at one other k-point lined up the sheet and the film's middle by the potentials at their atoms. The insulator's edges are medians over 6 cells of the glass alone, which PET-MAD quenched and r²SCAN relaxed. They are from PBE0 with 1/ε∞ of exact exchange, in one snapshot of PET-MAD's zero-point and 300 K vibrations. The sheet is cut from the 2H crystal, as r²SCAN+rVV10 relaxes that. Its edges are the free sheet's in HSE06, each moved as spin–orbit coupling moves r²SCAN's. The code is our DFT code, but for the crystal, the spin–orbit shifts and the glass's ε∞, which are VASP's.", "check_against_measurements": {"summary": "This method failed its check, against 20 barriers for holes by photoemission on MoS₂ and WS₂ of one or more layers. A change of insulator was 1.31 eV off (root mean square), where 0.5 was allowed and predicting no change gives 1.28. The values were 1.0 eV off, and the worst, one each of TiO₂ and ZnO, 2.5 eV. Three changes of channel on silica were 0.95 eV off, against 0.57. Six conduction edges by internal photoemission were from 0.4 eV too low to 1.4 eV too high. These figures are from before hydrogen was tethered to the anions in the melt. The channel's gap, which the barrier for electrons subtracts, is unchecked, as are the density, the permittivity and the bonds.", "properties": {}}, "caveats": ["The barriers rest on the dipoles of the film's faces, which the potential and the assumed amount of hydrogen set, and the standard errors leave that out. The potential feels no long-range field, and nothing keeps a film unpolarised. So a stack's barriers are for the film's middle, between faces whose own can differ by 2 eV. An insulator that is grown on a sheet may meet it quite differently, and its screening of the sheet's gap isn't included.", "A stack has a gap if r²SCAN gives it over 0.3 eV at its one k-point. The others are averaged in, and the mean is unsound if they are the majority.", "By our own rule, a cell is partly crystallised if its cations' strongest Bragg peak is over half a perfect crystal's. Glassy ones have 0.15 to 0.4 of it, and some lie between.", "The hybrid's gaps of these glasses can miss those of real films by about 2 eV either way. Silica's is 9.9 eV against a measured 8.9 (Afanas'ev and Stesmans, 2000).", "The quick quench leaves defects in some films, such as molecules of water, or silicon with under four anions."], "this_stack": {"electron_barrier_ev": 0.877, "hole_barrier_ev": 3.848, "r2scan_gap_at_one_k_point_ev": 1.977}, "mean_of_all_stacks": {"electron_barrier_ev": 0.874, "hole_barrier_ev": 3.851, "percent_with_a_gap": 100.0}, "partly_crystallised": false, "strongest_bragg_peak_of_the_cations": 0.219, "closest_pair_across_without_hydrogen": {"atoms": "Se–O", "angstrom": 2.99}, "hydrogens_on_no_anion": 0, "oxygens_with_two_or_more_hydrogens": 0, "quench_ps": 14.7, "structure_from_learned_potential": {"lattice_angstrom": [[11.424, 0.0, 0.0], [-5.712, 9.894, 0.0], [0.0, 0.0, 26.883]], "sites_fractional": [["W", 0.163, 0.6527, 0.0712], ["Se", 0.8296, 0.3208, 0.0102], ["Se", 0.8312, 0.3208, 0.1336], ["W", 0.3307, 0.9875, 0.0722], ["Se", 0.9967, 0.6531, 0.0097], ["Se", 0.9977, 0.6538, 0.1335], ["W", 0.1642, 0.1536, 0.0719], ["Se", 0.8317, 0.8209, 0.0098], ["Se", 0.8307, 0.8203, 0.1332], ["W", 0.3304, 0.4861, 0.0714], ["Se", 0.9983, 0.1534, 0.0096], ["Se", 0.9971, 0.154, 0.1333], ["W", 0.4983, 0.8203, 0.0712], ["Se", 0.1641, 0.4864, 0.0094], ["Se", 0.1624, 0.4852, 0.1323], ["W", 0.4968, 0.3196, 0.0727], ["Se", 0.1651, 0.9874, 0.01], ["Se", 0.1641, 0.9872, 0.1339], ["W", 0.6649, 0.6534, 0.0712], ["Se", 0.3315, 0.3199, 0.0102], ["Se", 0.3303, 0.3206, 0.134], ["W", 0.8313, 0.9875, 0.0714], ["Se", 0.4976, 0.653, 0.0094], ["Se", 0.4983, 0.6531, 0.1324], ["W", 0.6643, 0.1537, 0.0722], ["Se", 0.3309, 0.8208, 0.0099], ["Se", 0.3306, 0.8198, 0.1327], ["W", 0.8304, 0.4874, 0.0719], ["Se", 0.4975, 0.1536, 0.0112], ["Se", 0.4977, 0.1533, 0.1342], ["W", 0.9979, 0.8204, 0.0716], ["Se", 0.6627, 0.4845, 0.0103], ["Se", 0.6638, 0.4875, 0.1339], ["W", 0.9965, 0.3194, 0.071], ["Se", 0.6647, 0.9881, 0.0098], ["Se", 0.664, 0.9862, 0.1335], ["O", 0.9436, 0.6745, 0.5479], ["Ta", 0.4375, 0.504, 0.6936], ["O", 0.6705, 0.9966, 0.3039], ["O", 0.6753, 0.3647, 0.5434], ["Ta", 0.3599, 0.9834, 0.6256], ["Ta", 0.2687, 0.0467, 0.4656], ["O", 0.213, 0.9335, 0.7447], ["O", 0.5841, 0.198, 0.3151], ["O", 0.4701, 0.959, 0.374], ["O", 0.0025, 0.4616, 0.6837], ["O", 0.401, 0.1026, 0.5688], ["O", 0.3625, 0.1027, 0.6727], ["O", 0.925, 0.4024, 0.5228], ["O", 0.1079, 0.0635, 0.7124], ["O", 0.3179, 0.3945, 0.8775], ["Ta", 0.7264, 0.547, 0.8532], ["O", 0.2636, 0.5173, 0.6885], ["O", 0.1409, 0.2497, 0.6442], ["Al", 0.7887, 0.6348, 0.7315], ["O", 0.7195, 0.22, 0.7008], ["O", 0.2034, 0.742, 0.3715], ["O", 0.6982, 0.8241, 0.4811], ["O", 0.3403, 0.8267, 0.6585], ["Al", 0.5314, 0.2069, 0.5283], ["Ta", 0.2414, 0.3662, 0.5965], ["Ta", 0.4026, 0.7774, 0.384], ["Al", 0.2023, 0.1654, 0.3808], ["Al", 0.1867, 0.8821, 0.3475], ["O", 0.6704, 0.9779, 0.8785], ["Al", 0.0143, 0.5533, 0.8439], ["O", 0.1475, 0.5325, 0.3132], ["Ta", 0.3118, 0.142, 0.7412], ["O", 0.7741, 0.8208, 0.6933], ["Ta", 0.8504, 0.6854, 0.3403], ["Al", 0.0936, 0.4778, 0.5241], ["O", 0.3982, 0.1932, 0.9038], ["O", 0.2405, 0.8383, 0.565], ["Al", 0.0355, 0.1609, 0.6936], ["O", 0.615, 0.5688, 0.7103], ["O", 0.7522, 0.1686, 0.3903], ["O", 0.2936, 0.1864, 0.8061], ["Al", 0.3269, 0.6996, 0.6958], ["Ta", 0.6048, 0.091, 0.7566], ["O", 0.3152, 0.9176, 0.4728], ["O", 0.4236, 0.467, 0.6246], ["O", 0.2939, 0.4377, 0.3064], ["Ta", 0.7988, 0.8985, 0.6283], ["O", 0.9134, 0.2516, 0.8997], ["O", 0.3361, 0.2409, 0.3394], ["O", 0.7806, 0.4772, 0.7243], ["Al", 0.6199, 0.8329, 0.3164], ["Al", 0.1193, 0.7598, 0.7644], ["Al", 0.3321, 0.8021, 0.512], ["O", 0.4386, 0.1952, 0.4751], ["O", 0.957, 0.1803, 0.4704], ["O", 0.2917, 0.9761, 0.2988], ["Al", 0.7279, 0.1093, 0.6519], ["O", 0.4824, 0.7011, 0.7094], ["O", 0.4212, 0.2288, 0.2354], ["O", 0.6755, 0.6055, 0.538], ["O", 0.7775, 0.6456, 0.7966], ["O", 0.1264, 0.5164, 0.8797], ["O", 0.8496, 0.4903, 0.8689], ["O", 0.6644, 0.8241, 0.792], ["O", 0.321, 0.6177, 0.22], ["O", 0.0982, 0.2357, 0.3665], ["O", 0.0799, 0.7166, 0.8249], ["O", 0.0467, 0.2718, 0.739], ["O", 0.5551, 0.4037, 0.8432], ["Al", 0.5989, 0.9942, 0.5648], ["O", 0.2023, 0.2471, 0.5446], ["O", 0.9172, 0.5764, 0.3627], ["O", 0.9729, 0.7468, 0.7235], ["O", 0.4086, 0.7606, 0.4524], ["O", 0.8016, 0.5131, 0.6233], ["Al", 0.3032, 0.5882, 0.2823], ["Al", 0.3043, 0.5738, 0.4642], ["O", 0.5942, 0.806, 0.3826], ["Ta", 0.9185, 0.187, 0.4041], ["O", 0.7458, 0.0155, 0.5932], ["O", 0.1406, 0.897, 0.6365], ["O", 0.5085, 0.9426, 0.7982], ["O", 0.6377, 0.9776, 0.7092], ["Al", 0.7409, 0.8445, 0.4177], ["O", 0.1621, 0.4661, 0.5819], ["Ta", 0.0735, 0.8429, 0.5674], ["O", 0.1245, 0.9677, 0.514], ["Al", 0.6449, 0.8296, 0.7298], ["O", 0.435, 0.7301, 0.3125], ["O", 0.785, 0.7249, 0.3969], ["O", 0.2048, 0.6363, 0.5003], ["O", 0.0207, 0.8289, 0.3265], ["O", 0.4358, 0.7027, 0.8623], ["O", 0.4834, 0.1549, 0.7574], ["O", 0.4863, 0.8355, 0.5426], ["O", 0.7222, 0.7619, 0.2991], ["O", 0.1992, 0.6728, 0.7393], ["O", 0.9951, 0.4537, 0.7913], ["O", 0.4257, 0.5734, 0.5067], ["Al", 0.1294, 0.2461, 0.4869], ["O", 0.6181, 0.2, 0.9023], ["Al", 0.5676, 0.849, 0.8339], ["Al", 0.1758, 0.4192, 0.3571], ["O", 0.7416, 0.1914, 0.8049], ["O", 0.2057, 0.1859, 0.4459], ["Ta", 0.8231, 0.4056, 0.6708], ["O", 0.7999, 0.2675, 0.6153], ["O", 0.1692, 0.412, 0.4816], ["O", 0.9365, 0.8908, 0.5963], ["O", 0.2617, 0.4978, 0.7886], ["O", 0.2949, 0.5566, 0.3971], ["O", 0.7432, 0.5576, 0.2883], ["O", 0.0213, 0.3983, 0.3878], ["Ta", 0.5913, 0.7061, 0.5305], ["O", 0.8655, 0.0035, 0.3948], ["O", 0.6381, 0.7591, 0.6007], ["Ta", 0.2878, 0.5308, 0.8552], ["Al", 0.0871, 0.9045, 0.6974], ["Al", 0.3834, 0.2912, 0.8564], ["O", 0.8737, 0.0762, 0.6674], ["O", 0.7155, 0.6552, 0.9033], ["Ta", 0.1032, 0.4541, 0.7408], ["Ta", 0.4124, 0.1637, 0.2955], ["O", 0.3602, 0.3269, 0.7199], ["O", 0.5531, 0.0395, 0.6228], ["Al", 0.7826, 0.2901, 0.5515], ["Al", 0.6259, 0.0861, 0.3439], ["Al", 0.0616, 0.5623, 0.3623], ["O", 0.2077, 0.0073, 0.3949], ["Ta", 0.7384, 0.1602, 0.8735], ["O", 0.6434, 0.1357, 0.527], ["Al", 0.7722, 0.5386, 0.5607], ["H", 0.3402, 0.3858, 0.307], ["H", 0.7373, 0.4708, 0.2846], ["H", 0.3534, 0.7096, 0.2102], ["H", 0.6909, 0.6967, 0.2723], ["H", 0.7665, 0.7133, 0.9307], ["H", 0.9911, 0.3435, 0.8992], ["H", 0.5224, 0.1925, 0.9037], ["H", 0.3227, 0.112, 0.9164]]}, "structure_after_r2scan": {"lattice_angstrom": [[11.424, 0.0, 0.0], [-5.712, 9.894, 0.0], [0.0, 0.0, 26.883]], "sites_fractional": [["W", 0.152, 0.6261, 0.0706], ["Se", 0.8187, 0.2942, 0.0094], ["Se", 0.8198, 0.2943, 0.1331], ["W", 0.3197, 0.9619, 0.0711], ["Se", 0.9858, 0.6272, 0.0086], ["Se", 0.9868, 0.6274, 0.1332], ["W", 0.1529, 0.1279, 0.0713], ["Se", 0.8209, 0.7954, 0.0099], ["Se", 0.8195, 0.7937, 0.1328], ["W", 0.3193, 0.4608, 0.0708], ["Se", 0.9866, 0.1272, 0.0087], ["Se", 0.9862, 0.128, 0.1333], ["W", 0.4872, 0.7939, 0.0706], ["Se", 0.1527, 0.46, 0.0083], ["Se", 0.1515, 0.4591, 0.1326], ["W", 0.4858, 0.2936, 0.0716], ["Se", 0.1537, 0.962, 0.0088], ["Se", 0.1533, 0.9615, 0.1335], ["W", 0.6525, 0.6261, 0.0706], ["Se", 0.3196, 0.2941, 0.0091], ["Se", 0.3193, 0.295, 0.1336], ["W", 0.8196, 0.962, 0.0711], ["Se", 0.4861, 0.6269, 0.0082], ["Se", 0.4873, 0.627, 0.1326], ["W", 0.6521, 0.1268, 0.0714], ["Se", 0.3196, 0.7944, 0.0088], ["Se", 0.3196, 0.7945, 0.1319], ["W", 0.8193, 0.4613, 0.0711], ["Se", 0.4859, 0.1273, 0.0096], ["Se", 0.4862, 0.1273, 0.1338], ["W", 0.9879, 0.7944, 0.0711], ["Se", 0.6518, 0.4586, 0.0088], ["Se", 0.6526, 0.4607, 0.1335], ["W", 0.9861, 0.2936, 0.0706], ["Se", 0.6533, 0.9616, 0.0087], ["Se", 0.6524, 0.9601, 0.1334], ["O", 0.941, 0.6814, 0.5471], ["Ta", 0.4494, 0.5208, 0.6927], ["O", 0.6701, 0.9966, 0.3064], ["O", 0.6737, 0.3736, 0.5437], ["Ta", 0.3608, 0.9921, 0.6239], ["Ta", 0.2715, 0.053, 0.4657], ["O", 0.2151, 0.9448, 0.7436], ["O", 0.5831, 0.1988, 0.3186], ["O", 0.4707, 0.9594, 0.3766], ["O", 0.0102, 0.4777, 0.6831], ["O", 0.4, 0.1068, 0.5654], ["O", 0.3629, 0.1136, 0.6695], ["O", 0.9228, 0.4121, 0.5204], ["O", 0.1134, 0.076, 0.7099], ["O", 0.3284, 0.4043, 0.8758], ["Ta", 0.7315, 0.5461, 0.8549], ["O", 0.2743, 0.5329, 0.6874], ["O", 0.1606, 0.2694, 0.6429], ["Al", 0.7948, 0.6357, 0.7343], ["O", 0.726, 0.2321, 0.6992], ["O", 0.2031, 0.7431, 0.3743], ["O", 0.6933, 0.8269, 0.4831], ["O", 0.3479, 0.8403, 0.658], ["Al", 0.5319, 0.2164, 0.5263], ["Ta", 0.2539, 0.3857, 0.5941], ["Ta", 0.4024, 0.7777, 0.3856], ["Al", 0.1988, 0.1646, 0.3812], ["Al", 0.1831, 0.8802, 0.3492], ["O", 0.6744, 0.9927, 0.8759], ["Al", 0.0254, 0.565, 0.8444], ["O", 0.1466, 0.534, 0.3167], ["Ta", 0.3155, 0.1543, 0.7391], ["O", 0.7866, 0.8456, 0.6901], ["Ta", 0.8468, 0.6808, 0.3445], ["Al", 0.0908, 0.4821, 0.5238], ["O", 0.3958, 0.1884, 0.9009], ["O", 0.2403, 0.8441, 0.5651], ["Al", 0.0469, 0.1781, 0.6901], ["O", 0.6287, 0.5878, 0.7094], ["O", 0.7523, 0.1671, 0.3927], ["O", 0.2995, 0.1985, 0.8037], ["Al", 0.3369, 0.7143, 0.6956], ["Ta", 0.6101, 0.1024, 0.7545], ["O", 0.3195, 0.9248, 0.473], ["O", 0.4363, 0.488, 0.6237], ["O", 0.2929, 0.4392, 0.3085], ["Ta", 0.8077, 0.9181, 0.6258], ["O", 0.9238, 0.258, 0.8956], ["O", 0.3329, 0.2392, 0.3402], ["O", 0.7834, 0.4791, 0.7254], ["Al", 0.6191, 0.8324, 0.3181], ["Al", 0.1266, 0.7721, 0.7643], ["Al", 0.3312, 0.8071, 0.5122], ["O", 0.4412, 0.2046, 0.4728], ["O", 0.957, 0.1819, 0.4735], ["O", 0.2902, 0.9729, 0.3012], ["Al", 0.733, 0.1224, 0.6503], ["O", 0.4929, 0.7172, 0.7087], ["O", 0.4201, 0.223, 0.2374], ["O", 0.671, 0.6116, 0.5402], ["O", 0.7819, 0.647, 0.7987], ["O", 0.1423, 0.5337, 0.8786], ["O", 0.8595, 0.4943, 0.8693], ["O", 0.6789, 0.8408, 0.7899], ["O", 0.3118, 0.6137, 0.2215], ["O", 0.0955, 0.2359, 0.3676], ["O", 0.087, 0.7276, 0.8246], ["O", 0.0553, 0.2859, 0.7361], ["O", 0.5619, 0.4016, 0.8433], ["Al", 0.5989, 0.0052, 0.5638], ["O", 0.213, 0.2589, 0.5446], ["O", 0.9166, 0.5758, 0.3686], ["O", 0.9759, 0.7542, 0.7241], ["O", 0.4104, 0.7612, 0.4545], ["O", 0.8036, 0.5253, 0.6238], ["Al", 0.3001, 0.5879, 0.2838], ["Al", 0.3043, 0.5769, 0.4665], ["O", 0.5946, 0.8069, 0.3843], ["Ta", 0.919, 0.1879, 0.4067], ["O", 0.7475, 0.0298, 0.5912], ["O", 0.1396, 0.9026, 0.636], ["O", 0.5146, 0.9484, 0.7931], ["O", 0.6494, 0.993, 0.7058], ["Al", 0.7407, 0.8458, 0.4198], ["O", 0.1577, 0.4706, 0.5819], ["Ta", 0.0724, 0.8487, 0.5669], ["O", 0.1251, 0.9723, 0.5132], ["Al", 0.6567, 0.8461, 0.7278], ["O", 0.4335, 0.7294, 0.3147], ["O", 0.7834, 0.7244, 0.4008], ["O", 0.2038, 0.641, 0.5009], ["O", 0.0164, 0.8235, 0.3286], ["O", 0.4491, 0.714, 0.8591], ["O", 0.4849, 0.1613, 0.754], ["O", 0.4848, 0.8441, 0.544], ["O", 0.722, 0.7609, 0.3022], ["O", 0.2079, 0.6869, 0.7384], ["O", 0.006, 0.4677, 0.7905], ["O", 0.4154, 0.574, 0.515], ["Al", 0.1309, 0.2496, 0.4883], ["O", 0.6271, 0.2158, 0.903], ["Al", 0.5784, 0.8621, 0.8315], ["Al", 0.1754, 0.42, 0.3592], ["O", 0.7406, 0.2029, 0.8041], ["O", 0.2048, 0.1892, 0.4462], ["Ta", 0.8299, 0.4171, 0.6698], ["O", 0.8045, 0.2811, 0.6138], ["O", 0.1673, 0.4149, 0.4825], ["O", 0.9421, 0.9058, 0.593], ["O", 0.2704, 0.5101, 0.7872], ["O", 0.2959, 0.5567, 0.3998], ["O", 0.736, 0.5479, 0.295], ["O", 0.0218, 0.399, 0.3912], ["Ta", 0.5872, 0.7126, 0.5334], ["O", 0.8683, 0.0042, 0.398], ["O", 0.6418, 0.7749, 0.6013], ["Ta", 0.3001, 0.5424, 0.8541], ["Al", 0.0872, 0.9129, 0.6971], ["Al", 0.3886, 0.2961, 0.8562], ["O", 0.8873, 0.099, 0.6625], ["O", 0.7143, 0.6526, 0.9034], ["Ta", 0.1134, 0.4685, 0.74], ["Ta", 0.4108, 0.1607, 0.2976], ["O", 0.3727, 0.342, 0.7179], ["O", 0.5558, 0.0542, 0.6214], ["Al", 0.7825, 0.3001, 0.5502], ["Al", 0.6255, 0.0864, 0.3461], ["Al", 0.0609, 0.5626, 0.3661], ["O", 0.2042, 0.0069, 0.396], ["Ta", 0.7453, 0.1749, 0.8731], ["O", 0.6443, 0.146, 0.5255], ["Al", 0.7708, 0.5472, 0.5613], ["H", 0.337, 0.3854, 0.3081], ["H", 0.7325, 0.4624, 0.2908], ["H", 0.3387, 0.7035, 0.2101], ["H", 0.7014, 0.7087, 0.2721], ["H", 0.7604, 0.7109, 0.9315], ["H", 0.9963, 0.3476, 0.9043], ["H", 0.5286, 0.198, 0.904], ["H", 0.3199, 0.1035, 0.9105]]}, "definitions": "The barrier for holes is the channel's valence edge less the insulator's, and that for electrons is the insulator's conduction edge less the channel's. By our own rule, the glass's valence edge passes over one filled level for every 20 anions, which in oxides usually puts it 0.2 to 0.7 eV under the highest, and with nitrogen can put it further. Its conduction edge passes over up to as many empty levels that are spread over fewer than ten atoms.", "run_times": ["r²SCAN and HSE06 on the channel in our DFT code, 2 runs (3 to 12 atoms): 24 to 45 s each on 16 vCPUs (AMD EPYC, Intel Xeon).", "melt, quench and vibrations of the glass with PET-MAD, 6 runs (110 atoms): 2,132 to 2,252 s each on 4 vCPUs (AMD EPYC).", "r²SCAN relaxation of the glass in our DFT code, 6 runs (110 atoms): 205 to 323 s each on 16 vCPUs (AMD EPYC, Intel Xeon).", "levels of the glass in our DFT code, once with HSE06 and twice with dielectric-dependent PBE0, 6 runs (110 atoms): 183 to 778 s each on 16 vCPUs (AMD EPYC, Intel Xeon).", "melt and quench of the film with PET-MAD, 16 runs (140 atoms): 968 to 2,696 s each on 4 vCPUs (AMD EPYC, Intel Xeon).", "relaxation of the sheet on the film with PET-MAD and D3, 16 runs (176 atoms): 265 to 704 s each on 4 vCPUs (AMD EPYC, Intel Xeon).", "r²SCAN+rVV10 relaxation of the stack in our DFT code, 16 runs (176 atoms): 73 to 151 s each on 16 vCPUs (AMD EPYC, Intel Xeon)."]}